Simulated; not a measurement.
{"series": "N at the interfaces of Ru (hcp)", "what_changes": "the other material or the faces that meet", "about": "These values are gathered from the members' own records, and the series may have further members that aren't given here. A pair of members is compared in the methods that have both. The methods disagree on it if two put it in opposite orders, each by more than any stated margin, and it's otherwise too close to tell if one is within that margin. Signs are counted likewise. A percentage is null where the mean size is within the margin. Agreement between methods doesn't show that they're right.", "quantities": [{"quantity": "segregation energy, in eV: the guest's lowest form at the interface less its lowest in the bulk, so negative where it's bound"}, {"quantity": "change in the ideal work of separation, in eV for each guest, when the interface is parted into two free faces, with the guest on the face of the wire", "methods_and_checks": [{"for": ["coincidence interface of Ru(0001) with two sheets of graphene"], "about": "r²SCAN+rVV10 relaxations, from a learned potential's search, with the other methods as single points on those structures, scaled to their own lattices. They're at 0 K, with one guest in a small periodic cell. In our tests on 6 cases at interfaces, twice the area moved the lowest segregation energy by 0.04 eV on average (8% of the mean size, and at most 0.11 eV), and the change in the work of separation by 0.07 eV on average (8% of the mean size, and at most 0.18 eV). Harder searches on other potentials found a form over 0.05 eV lower, in the bulk or at the interface, in none of 20 random cases, and on the faces in 4 of 20. None of those tests had a compound wire or SiO2. This sort missed its lab check, of the sign of a guest's effect on adhesion. With the guest in the lowest form that counted on either face, r²SCAN (in some cases r²SCAN+rVV10) had the right sign in 12 of 13 cases where it lowers a measured adhesion, and in 6 of 11 where it raises one (3 of 11 before we found values on oxides' faces unsound, and stopped counting them). With the guest kept on the wire's face those were 9 of 13 and 9 of 11. Most of the measurements are loose, and a bare face can be far more reactive than a real one."}, {"for": ["coincidence interface of Ru(0001) with Al-terminated α-Al2O3(0001)", "coincidence interface of Ru(0001) with TiN(001)", "coincidence interface of Ru(0001) with N-terminated TiN(111)", "coincidence interface of Ru(0001) with β-Si3N4(0001)", "coincidence interface of Ru(0001) with N-terminated WC-type TaN(0001)", "coincidence interface of Ru(0001) with N-terminated wurtzite AlN(000-1)", "coincidence interface of Ru(0001) with Si-terminated 3C-SiC(111)", "coincidence interface of Ru(0001) with O-terminated α-quartz SiO2(0001)", "coincidence interface of Ru(0001) with Ti(0001)", "coincidence interface of Ru(0001) with Ti-terminated TiN(111)", "coincidence interface of Ru(0001) with bcc Ta(110)", "coincidence interface of Ru(0001) with Ta-terminated WC-type TaN(0001)"], "about": "r²SCAN relaxations, from a learned potential's search, with the other methods as single points on those structures, scaled to their own lattices. They're at 0 K, with one guest in a small periodic cell. In our tests on 6 cases at interfaces, twice the area moved the lowest segregation energy by 0.04 eV on average (8% of the mean size, and at most 0.11 eV), and the change in the work of separation by 0.07 eV on average (8% of the mean size, and at most 0.18 eV). Harder searches on other potentials found a form over 0.05 eV lower, in the bulk or at the interface, in none of 20 random cases, and on the faces in 4 of 20. None of those tests had a compound wire or SiO2. This sort missed its lab check, of the sign of a guest's effect on adhesion. With the guest in the lowest form that counted on either face, r²SCAN (in some cases r²SCAN+rVV10) had the right sign in 12 of 13 cases where it lowers a measured adhesion, and in 6 of 11 where it raises one (3 of 11 before we found values on oxides' faces unsound, and stopped counting them). With the guest kept on the wire's face those were 9 of 13 and 9 of 11. Most of the measurements are loose, and a bare face can be far more reactive than a real one."}, {"for": ["coincidence interface of Ru(0001) with hcp Co(0001)"], "about": "In our tests on 6 cases at interfaces, twice the area moved the lowest segregation energy by 0.04 eV on average (8% of the mean size, and at most 0.11 eV), and the change in the work of separation by 0.07 eV on average (8% of the mean size, and at most 0.18 eV). Harder searches on other potentials found a form over 0.05 eV lower, in the bulk or at the interface, in none of 20 random cases, and on the faces in 4 of 20. None of those tests had a compound wire or SiO2. This sort missed its lab check, of the sign of a guest's effect on adhesion. With the guest in the lowest form that counted on either face, r²SCAN (in some cases r²SCAN+rVV10) had the right sign in 12 of 13 cases where it lowers a measured adhesion, and in 6 of 11 where it raises one (3 of 11 before we found values on oxides' faces unsound, and stopped counting them). With the guest kept on the wire's face those were 9 of 13 and 9 of 11. Most of the measurements are loose, and a bare face can be far more reactive than a real one."}]}, {"quantity": "change in the ideal work of separation, in eV for each guest, when the interface is parted into two free faces, with the guest on the face of the other material", "methods_and_checks": [{"for": ["coincidence interface of Ru(0001) with two sheets of graphene"], "about": "r²SCAN+rVV10 relaxations, from a learned potential's search, with the other methods as single points on those structures, scaled to their own lattices. They're at 0 K, with one guest in a small periodic cell. In our tests on 6 cases at interfaces, twice the area moved the lowest segregation energy by 0.04 eV on average (8% of the mean size, and at most 0.11 eV), and the change in the work of separation by 0.07 eV on average (8% of the mean size, and at most 0.18 eV). Harder searches on other potentials found a form over 0.05 eV lower, in the bulk or at the interface, in none of 20 random cases, and on the faces in 4 of 20. None of those tests had a compound wire or SiO2. This sort missed its lab check, of the sign of a guest's effect on adhesion. With the guest in the lowest form that counted on either face, r²SCAN (in some cases r²SCAN+rVV10) had the right sign in 12 of 13 cases where it lowers a measured adhesion, and in 6 of 11 where it raises one (3 of 11 before we found values on oxides' faces unsound, and stopped counting them). With the guest kept on the wire's face those were 9 of 13 and 9 of 11. Most of the measurements are loose, and a bare face can be far more reactive than a real one."}, {"for": ["coincidence interface of Ru(0001) with TiN(001)", "coincidence interface of Ru(0001) with N-terminated TiN(111)", "coincidence interface of Ru(0001) with β-Si3N4(0001)", "coincidence interface of Ru(0001) with N-terminated WC-type TaN(0001)", "coincidence interface of Ru(0001) with N-terminated wurtzite AlN(000-1)", "coincidence interface of Ru(0001) with Si-terminated 3C-SiC(111)", "coincidence interface of Ru(0001) with Ti(0001)", "coincidence interface of Ru(0001) with Ti-terminated TiN(111)", "coincidence interface of Ru(0001) with bcc Ta(110)", "coincidence interface of Ru(0001) with Ta-terminated WC-type TaN(0001)"], "about": "r²SCAN relaxations, from a learned potential's search, with the other methods as single points on those structures, scaled to their own lattices. They're at 0 K, with one guest in a small periodic cell. In our tests on 6 cases at interfaces, twice the area moved the lowest segregation energy by 0.04 eV on average (8% of the mean size, and at most 0.11 eV), and the change in the work of separation by 0.07 eV on average (8% of the mean size, and at most 0.18 eV). Harder searches on other potentials found a form over 0.05 eV lower, in the bulk or at the interface, in none of 20 random cases, and on the faces in 4 of 20. None of those tests had a compound wire or SiO2. This sort missed its lab check, of the sign of a guest's effect on adhesion. With the guest in the lowest form that counted on either face, r²SCAN (in some cases r²SCAN+rVV10) had the right sign in 12 of 13 cases where it lowers a measured adhesion, and in 6 of 11 where it raises one (3 of 11 before we found values on oxides' faces unsound, and stopped counting them). With the guest kept on the wire's face those were 9 of 13 and 9 of 11. Most of the measurements are loose, and a bare face can be far more reactive than a real one."}, {"for": ["coincidence interface of Ru(0001) with hcp Co(0001)"], "about": "In our tests on 6 cases at interfaces, twice the area moved the lowest segregation energy by 0.04 eV on average (8% of the mean size, and at most 0.11 eV), and the change in the work of separation by 0.07 eV on average (8% of the mean size, and at most 0.18 eV). Harder searches on other potentials found a form over 0.05 eV lower, in the bulk or at the interface, in none of 20 random cases, and on the faces in 4 of 20. None of those tests had a compound wire or SiO2. This sort missed its lab check, of the sign of a guest's effect on adhesion. With the guest in the lowest form that counted on either face, r²SCAN (in some cases r²SCAN+rVV10) had the right sign in 12 of 13 cases where it lowers a measured adhesion, and in 6 of 11 where it raises one (3 of 11 before we found values on oxides' faces unsound, and stopped counting them). With the guest kept on the wire's face those were 9 of 13 and 9 of 11. Most of the measurements are loose, and a bare face can be far more reactive than a real one."}], "members": [{"member": "coincidence interface of Ru(0001) with two sheets of graphene", "note": "In RPBE+D4, at the interface, the program questioned a state or an energy (dispersion_reference_change). In r²SCAN+rVV10, on the faces, the final single point has forces of up to 0.52 eV/Å, so the form may lie somewhat lower.", "r²SCAN+rVV10": 4.5, "rev-vdW-DF2": 4.4, "RPBE+D4": 4.7}, {"member": "coincidence interface of Ru(0001) with TiN(001)", "note": "In PBEsol, at the interface, there's no value. Another form or spin state lies over 0.05 eV below r²SCAN's lowest there, in that method.", "r²SCAN": 0.3, "RPBE": 0.17}, {"member": "coincidence interface of Ru(0001) with N-terminated TiN(111)", "r²SCAN": -0.3, "PBEsol": -0.5, "RPBE": -0.96}, {"member": "coincidence interface of Ru(0001) with β-Si3N4(0001)", "note": "So its faces are metastable, and the value of a guest that disturbs them is unsure by up to about 0.7 eV. The bare Si3N4 is rough and soft. ", "r²SCAN": 1.72, "PBEsol": 1.55, "RPBE": 1.26}, {"member": "coincidence interface of Ru(0001) with N-terminated WC-type TaN(0001)", "note": "So its faces are metastable, and the value of a guest that disturbs them is unsure by up to about 0.5 eV.", "r²SCAN": 0.01, "PBEsol": 0.04, "RPBE": -0.21}, {"member": "coincidence interface of Ru(0001) with N-terminated wurtzite AlN(000-1)", "note": "In PBEsol, at the interface, there's no value. Another form or spin state lies over 0.05 eV below r²SCAN's lowest there, in that method. In r²SCAN, PBEsol and RPBE, on the faces, the cell without the guest is magnetic, and the guest can change its moments. ", "r²SCAN": -1.21, "RPBE": -2.17}, {"member": "coincidence interface of Ru(0001) with Si-terminated 3C-SiC(111)", "note": "In r²SCAN, PBEsol and RPBE, on the faces, the cell without the guest is magnetic, and the guest can change its moments. ", "r²SCAN": -1.02, "PBEsol": -1.55, "RPBE": -1.28}, {"member": "coincidence interface of Ru(0001) with hcp Co(0001)"}, {"member": "coincidence interface of Ru(0001) with Ti(0001)", "note": "In r²SCAN, PBEsol and RPBE, on the faces, the cell without the guest is magnetic, and the guest can change its moments. The clean Ru parts more easily within itself, so this isn't where the joint would break, and its own atoms may also gain by staying on the other face.", "r²SCAN": -1.12, "PBEsol": -1.22, "RPBE": -1.23}, {"member": "coincidence interface of Ru(0001) with Ti-terminated TiN(111)", "note": "In r²SCAN, PBEsol and RPBE, on the faces, the cell without the guest is magnetic, and the guest can change its moments. The clean Ru parts more easily within itself, so this isn't where the joint would break, and its own atoms may also gain by staying on the other face.", "r²SCAN": -1.49, "PBEsol": -1.3, "RPBE": -1.59}, {"member": "coincidence interface of Ru(0001) with bcc Ta(110)", "note": "The clean Ru parts more easily within itself, so this isn't where the joint would break, and its own atoms may also gain by staying on the other face.", "r²SCAN": -1.27, "PBEsol": -1.11, "RPBE": -1.19}, {"member": "coincidence interface of Ru(0001) with Ta-terminated WC-type TaN(0001)", "note": "In r²SCAN, on the faces, the cell without the guest is magnetic, which may be an artefact. The clean Ru parts more easily within itself, so this isn't where the joint would break, and its own atoms may also gain by staying on the other face.", "r²SCAN": -1.69, "PBEsol": -1.53, "RPBE": -1.83}]}]}